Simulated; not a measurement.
{"material": "amorphous SiO₂/largely crystalline HfO₂ with an oxide layer of 50% Dy and 50% Y", "family": "dipole layers between amorphous silica and largely crystalline hafnia", "design": {"dopant": "Dy", "codopant": "Y", "share": 50}, "added_cations_1e14_per_cm2": {"Dy": 3.63, "Y": 3.63}, "method": "Learned potentials made this structure. NEP89 quenched the two films, and PET-MAD relaxed them, and then, with every mass set to 25 u, melted the middle of the stack at 5000 K, held it at 3200 K for 4.5 ps, cooled it to 1400 K in 9 ps and then to 100 K, and relaxed it. r²SCAN in our DFT code at 500 eV (PAW, Γ point, dipole correction) then relaxed it for up to 12 steps, towards 0.12 eV/Å. Atoms tagged 0 stayed where the potentials put them, and those tagged 2 moved as one body. The undoped stacks' and crystalline oxides' values were calculated beforehand in our DFT code, with the same PAW files. A threshold shift is the vacuum step of a blank, which is the same stack with a layer of HfO₂, less this stack's. The learned potential is poor for open 4f shells, so it melted Y in place of Dy, and only the DFT relaxation tells the two apart. There Dy is trivalent, with its 4f electrons held in the core, so their levels are left out of the gap.", "check_against_measurements": "This method missed its check: for six elements, differences between mean shifts were 0.32 V off, where 0.25 was allowed and predicting no change gives 0.44. That supports a large change's direction, and not its size. The other quantities are unchecked. Measured with Dy alone, in other stacks: about −0.25 V from a 1 nm cap, of which an unknown share reached the interface (Van Elshocht et al., Journal of Vacuum Science and Technology B 27, 209, 2009). Measured with Y alone, in other stacks: −0.14 V for 0.1 nm of its oxide, and −0.22 V for 0.7 nm (Zheng et al., IEEE Transactions on Electron Devices, 2022).", "limits": "There is no silicon channel, gate metal or fixed charge, and the layer was put at the interface by hand. The potentials have no explicit long-range electrostatics. PET-MAD's energies favour large dipoles more than r²SCAN's do, so it probably exaggerates differences between layers. The slab's free faces can set its gap. The melt's height is fixed by an assumed volume for each oxide, which the added thickness mostly repeats.", "note": "This is one small glass. Its step scatters from glass to glass by 0.6 to 1.2 V, depending on the layer, so only the mean of many is a prediction. A state's shares are as our DFT code divides it among the atoms, and another division would give other shares.", "caution": "Some of these results are doubtful; see the notes after them.", "zero_of_the_shifts": "The blank only adds HfO₂ to HfO₂, which should shift nothing, yet its vacuum step lies 0.26 ± 0.05 V from that of the stack with no layer, for an unknown cause. So the zero of these shifts is unsure by about that much, and those from the blank were mostly more negative than the measured ones.", "threshold_shift_of_all_cells_V": {"mean": -0.301, "standard_error": 0.07, "cells": 128, "mean_from_the_stack_with_no_layer": -0.036}, "r2SCAN": {"vacuum_step_hafnia_less_silica_eV": -2.961, "slab_gap_eV": 3.101, "highest_filled_state_shares": {"O": 0.94, "Si": 0.03, "Hf": 0.0, "Dy": 0.01, "Y": 0.02}, "lowest_empty_state_shares": {"O": 0.39, "Si": 0.0, "Hf": 0.61, "Dy": 0.0, "Y": 0.0}, "threshold_shift_V": 1.39, "largest_force_left_eV_per_angstrom": 0.075, "dopants": {"Dy": {"effective_coordination_number": 4.57, "oxygen_bond_angstrom": 2.228, "share_of_its_oxygens_on_Si": 0.65, "share_of_its_oxygens_on_Hf": 0.29}, "Y": {"effective_coordination_number": 5.61, "oxygen_bond_angstrom": 2.273, "share_of_its_oxygens_on_Si": 0.5, "share_of_its_oxygens_on_Hf": 0.45}}, "Si_O_Si_bridges": 39, "oxygens_on_one_Si": 18, "O_O_bonds": 0}, "structure_from_the_learned_potentials": {"cell_angstrom": [10.5, 10.5, 29.0], "elements": "O Si Si O O Si Si O O Si O O O O O O Si Si O O O O O Si O O O O O Si O O Si Si Si O O O O O Si O Si O O Si O Si O O O O O O Si Si Si O Si O Si O O O O O Si Si Si O O O O O O O Hf O O Hf Hf O Hf O Hf O O Hf O O O Hf O O Hf O Hf O O Hf O O O O Hf O O O Hf Hf O O O Hf O Hf O Hf O O O Hf O Hf O Hf O O O Hf O O Hf O O Hf O Hf O O O Hf O O Dy Dy Y O Dy O Y Y O O O O O O O O Y O O Dy", "tags": "01110110100100100000110011110000010110001101001101000110001101001101100012212112121121211212222111121122221221122221211121122112121112212211212211111111111111111111", "positions_angstrom": [[3.617, 1.126, 7.29], [1.702, 1.252, 10.719], [8.473, 2.878, 11.031], [8.432, 1.465, 10.216], [2.63, 7.328, 5.463], [5.652, 5.75, 12.462], [4.72, 0.904, 13.519], [6.095, 4.151, 5.7], [10.203, 7.565, 14.504], [1.507, 3.139, 6.086], [9.418, 0.23, 5.917], [1.885, 8.186, 9.925], [2.141, 4.634, 5.847], [0.182, 6.115, 5.909], [5.921, 2.893, 10.068], [10.441, 2.784, 5.754], [6.279, 2.517, 5.89], [1.749, 6.162, 6.239], [7.219, 9.412, 6.769], [8.988, 1.961, 7.84], [3.323, 1.165, 14.266], [0.404, 1.042, 9.737], [2.459, 2.173, 5.189], [8.832, 9.543, 6.87], [8.352, 6.875, 10.826], [4.208, 8.797, 10.703], [8.608, 4.207, 10.081], [2.394, 8.188, 12.68], [9.32, 8.074, 6.473], [2.61, 7.685, 8.559], [4.846, 8.746, 6.23], [6.202, 2.205, 7.489], [6.778, 5.261, 6.691], [8.977, 7.828, 15.504], [9.443, 6.507, 6.845], [2.065, 10.351, 11.512], [7.149, 2.78, 12.088], [1.699, 2.822, 7.681], [9.465, 6.393, 8.476], [7.808, 2.2, 5.438], [0.015, 1.293, 16.247], [5.535, 6.593, 11.054], [3.26, 8.761, 6.006], [9.53, 2.846, 12.233], [5.09, 1.649, 5.174], [9.194, 1.832, 6.215], [2.937, 1.537, 9.717], [2.644, 8.811, 11.238], [9.324, 9.931, 8.368], [10.459, 5.582, 11.198], [3.969, 6.852, 8.872], [2.619, 8.9, 7.484], [6.53, 4.688, 8.19], [1.66, 2.424, 11.774], [5.585, 2.9, 11.625], [3.077, 2.262, 8.317], [6.088, 8.315, 7.136], [6.265, 6.781, 6.646], [9.245, 5.798, 10.055], [5.942, 1.672, 14.356], [3.602, 1.123, 5.659], [4.765, 1.599, 12.046], [8.343, 5.433, 6.346], [1.749, 6.509, 7.847], [7.118, 5.34, 12.945], [9.048, 9.142, 16.447], [5.746, 3.326, 8.567], [9.439, 0.937, 9.046], [5.02, 7.629, 9.898], [5.972, 8.356, 8.769], [3.092, 10.142, 5.156], [4.138, 3.494, 8.417], [9.399, 4.441, 18.004], [0.271, 8.029, 21.82], [0.319, 9.78, 23.775], [1.348, 9.746, 20.272], [1.685, 9.778, 22.3], [1.866, 4.701, 14.524], [9.368, 9.654, 19.364], [6.934, 2.771, 22.319], [0.229, 8.127, 19.733], [5.523, 1.026, 21.83], [8.099, 2.841, 18.306], [6.747, 2.76, 20.171], [9.526, 4.522, 23.411], [1.493, 6.333, 20.164], [8.378, 9.776, 23.84], [0.268, 4.493, 19.648], [0.78, 2.72, 16.562], [8.045, 4.521, 22.032], [7.017, 7.952, 18.212], [6.934, 6.272, 22.318], [3.121, 9.776, 23.835], [8.38, 6.276, 23.84], [1.685, 2.777, 22.298], [3.897, 8.457, 18.666], [5.536, 7.928, 19.685], [7.604, 7.759, 14.623], [6.768, 6.266, 20.19], [6.937, 9.773, 22.314], [4.201, 0.724, 18.017], [6.342, 10.05, 16.357], [5.564, 2.772, 23.791], [5.518, 4.521, 21.832], [1.684, 6.278, 22.3], [2.8, 8.029, 22.016], [9.509, 6.437, 19.642], [8.049, 8.023, 22.027], [9.524, 8.024, 23.41], [5.484, 4.49, 19.784], [8.994, 6.564, 16.6], [5.52, 8.017, 21.832], [8.379, 2.771, 23.844], [9.526, 1.025, 23.409], [5.565, 6.27, 23.791], [2.789, 6.564, 18.321], [0.269, 4.527, 21.819], [5.37, 1.181, 19.687], [9.437, 1.133, 17.617], [3.39, 9.11, 15.837], [0.321, 2.778, 23.776], [2.641, 9.765, 17.529], [4.255, 2.94, 19.549], [4.267, 4.526, 23.413], [5.564, 9.774, 23.781], [5.712, 1.578, 16.357], [1.617, 4.834, 18.072], [2.802, 1.026, 22.014], [9.471, 2.669, 19.798], [4.267, 8.025, 23.413], [6.814, 1.175, 18.267], [1.593, 0.852, 18.373], [0.108, 0.929, 19.647], [2.798, 4.53, 22.016], [0.32, 6.276, 23.777], [7.835, 9.846, 17.762], [0.273, 1.031, 21.818], [4.269, 1.024, 23.411], [6.803, 4.535, 18.251], [1.454, 2.872, 20.1], [8.051, 1.024, 22.024], [8.078, 6.134, 18.338], [3.122, 2.777, 23.827], [3.122, 6.279, 23.832], [0.764, 4.11, 12.62], [2.156, 9.833, 14.135], [2.65, 2.706, 17.942], [4.93, 9.805, 13.491], [5.43, 8.393, 14.946], [4.889, 4.253, 12.239], [8.88, 6.548, 12.885], [0.238, 4.902, 15.979], [9.626, 1.466, 14.929], [4.89, 6.407, 13.76], [6.265, 9.8, 20.083], [7.377, 2.722, 16.33], [1.106, 0.049, 16.067], [1.391, 8.09, 18.03], [4.302, 6.088, 19.568], [9.569, 4.627, 14.215], [8.202, 2.866, 14.128], [3.685, 6.155, 16.645], [4.318, 3.062, 16.465], [3.887, 4.771, 15.026]]}, "structure_after_r2SCAN": {"cell_angstrom": [10.5, 10.5, 29.0], "elements": "O Si Si O O Si Si O O Si O O O O O O Si Si O O O O O Si O O O O O Si O O Si Si Si O O O O O Si O Si O O Si O Si O O O O O O Si Si Si O Si O Si O O O O O Si Si Si O O O O O O O Hf O O Hf Hf O Hf O Hf O O Hf O O O Hf O O Hf O Hf O O Hf O O O O Hf O O O Hf Hf O O O Hf O Hf O Hf O O O Hf O Hf O Hf O O O Hf O O Hf O O Hf O Hf O O O Hf O O Dy Dy Y O Dy O Y Y O O O O O O O O Y O O Dy", "tags": "01110110100100100000110011110000010110001101001101000110001101001101100012212112121121211212222111121122221221122221211121122112121112212211212211111111111111111111", "positions_angstrom": [[3.617, 1.126, 7.29], [1.717, 1.232, 10.698], [8.517, 2.944, 10.967], [8.48, 1.504, 10.215], [2.63, 7.328, 5.463], [5.864, 5.844, 12.389], [4.747, 0.946, 13.386], [6.095, 4.151, 5.7], [10.391, 8.24, 14.21], [1.507, 3.139, 6.086], [9.418, 0.23, 5.917], [1.902, 8.177, 9.936], [2.141, 4.634, 5.847], [0.182, 6.115, 5.909], [5.969, 3.007, 10.084], [10.441, 2.784, 5.754], [6.279, 2.517, 5.89], [1.749, 6.162, 6.239], [7.219, 9.412, 6.769], [8.988, 1.961, 7.84], [3.317, 1.044, 14.084], [0.421, 1.001, 9.725], [2.459, 2.173, 5.189], [8.832, 9.543, 6.87], [8.382, 6.94, 10.781], [4.248, 8.772, 10.707], [8.603, 4.269, 10.024], [2.482, 8.166, 12.666], [9.32, 8.074, 6.473], [2.61, 7.685, 8.559], [4.846, 8.746, 6.23], [6.202, 2.205, 7.489], [6.778, 5.261, 6.691], [9.184, 8.277, 15.282], [9.443, 6.507, 6.845], [2.066, 10.326, 11.511], [7.224, 2.818, 12.061], [1.699, 2.822, 7.681], [9.465, 6.393, 8.476], [7.808, 2.2, 5.438], [0.167, 1.642, 16.041], [5.652, 6.567, 10.952], [3.26, 8.761, 6.006], [9.604, 3.043, 12.136], [5.09, 1.649, 5.174], [9.194, 1.832, 6.215], [2.951, 1.501, 9.701], [2.693, 8.8, 11.224], [9.324, 9.931, 8.368], [10.514, 5.674, 11.087], [3.969, 6.852, 8.872], [2.619, 8.9, 7.484], [6.53, 4.688, 8.19], [1.664, 2.422, 11.73], [5.653, 2.965, 11.636], [3.077, 2.262, 8.317], [6.088, 8.315, 7.136], [6.265, 6.781, 6.646], [9.252, 5.833, 10.012], [5.876, 1.885, 14.2], [3.602, 1.123, 5.659], [4.746, 1.7, 11.94], [8.343, 5.433, 6.346], [1.749, 6.509, 7.847], [7.33, 5.422, 12.897], [9.156, 9.587, 16.218], [5.746, 3.326, 8.567], [9.456, 0.934, 9.032], [5.041, 7.619, 9.869], [5.972, 8.356, 8.769], [3.092, 10.142, 5.156], [4.138, 3.494, 8.417], [9.594, 4.807, 17.721], [0.47, 8.417, 21.531], [0.518, 10.168, 23.486], [1.558, 10.105, 19.988], [1.884, 10.166, 22.011], [2.047, 4.943, 14.297], [9.555, 10.017, 19.126], [7.133, 3.16, 22.03], [0.421, 8.501, 19.45], [5.722, 1.415, 21.541], [8.284, 3.214, 18.041], [6.956, 3.158, 19.896], [9.725, 4.911, 23.122], [1.698, 6.718, 19.888], [8.577, 10.164, 23.551], [0.466, 4.878, 19.372], [0.972, 3.049, 16.35], [8.244, 4.91, 21.743], [7.188, 8.273, 17.919], [7.133, 6.661, 22.029], [3.32, 10.165, 23.546], [8.579, 6.664, 23.551], [1.884, 3.166, 22.008], [4.09, 8.821, 18.398], [5.729, 8.285, 19.395], [7.787, 7.993, 14.497], [6.977, 6.636, 19.913], [7.136, 10.162, 22.025], [4.37, 1.078, 17.779], [6.424, 10.345, 16.208], [5.763, 3.16, 23.502], [5.718, 4.909, 21.543], [1.883, 6.667, 22.011], [2.999, 8.417, 21.727], [9.702, 6.802, 19.375], [8.248, 8.412, 21.738], [9.723, 8.413, 23.121], [5.703, 4.881, 19.487], [9.378, 7.012, 16.37], [5.719, 8.406, 21.542], [8.578, 3.16, 23.555], [9.725, 1.413, 23.12], [5.764, 6.658, 23.502], [3.008, 6.946, 18.019], [0.468, 4.915, 21.53], [5.547, 1.564, 19.422], [9.605, 1.526, 17.417], [3.424, 9.282, 15.631], [0.52, 3.166, 23.487], [2.786, 10.119, 17.264], [4.48, 3.325, 19.268], [4.466, 4.914, 23.123], [5.763, 10.162, 23.492], [5.822, 1.886, 16.153], [1.818, 5.214, 17.807], [3.002, 1.414, 21.725], [9.677, 3.068, 19.541], [4.466, 8.413, 23.123], [6.995, 1.551, 18.042], [1.773, 1.24, 18.154], [0.263, 1.292, 19.367], [2.998, 4.918, 21.727], [0.519, 6.664, 23.488], [7.931, 10.203, 17.556], [0.472, 1.42, 21.529], [4.468, 1.413, 23.122], [7.014, 4.94, 17.952], [1.673, 3.29, 19.84], [8.25, 1.412, 21.735], [8.318, 6.512, 18.024], [3.321, 3.165, 23.538], [3.321, 6.667, 23.543], [0.897, 4.234, 12.456], [1.934, 9.821, 13.994], [2.823, 3.072, 17.722], [5.284, 9.937, 13.327], [5.543, 8.57, 14.832], [5.048, 4.349, 12.322], [9.05, 6.793, 12.767], [0.488, 5.194, 15.778], [9.766, 1.848, 14.748], [5.143, 6.618, 13.63], [6.482, 10.162, 19.777], [7.481, 3.057, 16.1], [1.187, 0.345, 15.926], [1.57, 8.442, 17.763], [4.505, 6.462, 19.282], [9.783, 4.972, 14.041], [8.323, 3.275, 13.976], [3.928, 6.467, 16.384], [4.446, 3.377, 16.235], [4.063, 5.018, 14.774]]}, "notes_on_the_results": {"known_limit": "Where our DFT code holds a lanthanide's 4f shell in the core, it uses pslibrary's PAW files with an added f projector. That projector was set by agreement with VASP, so a repeat in VASP isn't wholly independent. "}, "run_times": ["melt and quench of 2 cells with the learned potential PET-MAD, 64 runs (164 atoms): 2,441 to 5,552 s each on 4 vCPUs (AMD EPYC, Intel Xeon).", "r²SCAN relaxation in our DFT code, 128 runs (164 atoms): 108 to 2,228 s each on 16 vCPUs (AMD EPYC, Intel Xeon).", "HSE06 single point in our DFT code, 4 runs (164 atoms): 458 to 1,429 s each on 16 vCPUs (AMD EPYC, Intel Xeon)."]}